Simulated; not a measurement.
{"formula": "La2PdZn3", "space_group": "Pmm2", "property": "plasma frequency and Fermi velocity", "method": {"name": "r²SCAN", "program": "The DFT code and BoltzTraP2 26.3.1", "known_error": "In our tests on 28 metals, its plasma frequencies missed the measured ones by 13% in the median and were mostly too high, most of all in the magnets Fe and FeSn, at 1.7 and 2.6 times the measured."}, "notes": ["BoltzTraP2 interpolated the bands from 1716 irreducible k-points. The sums over the Fermi surface are at 300 K, without spin–orbit coupling. The plasma frequency is Drude's, unscreened. All electrons are taken to have one mean free path λ, which isn't calculated. Correlations that make electrons heavier are left out."], "values": {"plasma_frequency_eV": 3.6, "rms_fermi_velocity_1e5_m_per_s": 4.03, "resistivity_times_mean_free_path_1e-16_ohm_m2": 17.0, "lowest_plasma_frequency_eV": 2.98, "highest_plasma_frequency_eV": 3.96, "resistivity_times_mean_free_path_along_best_axis_1e-16_ohm_m2": 14.6, "resistivity_times_mean_free_path_along_worst_axis_1e-16_ohm_m2": 24.2}, "structure": {"cell": {"a": 3.861, "b": 4.508, "c": 7.834}, "sites": [["La", "1a", 0, 0, 0], ["La", "1b", 0, 0.5, 0.4742], ["Pd", "1c", 0.5, 0, 0.323], ["Zn", "1c", 0.5, 0, 0.6613], ["Zn", "1d", 0.5, 0.5, 0.1462], ["Zn", "1d", 0.5, 0.5, 0.8159]], "relaxed_in": "r²SCAN", "starting_structure": "a calculated one from the Alexandria database"}, "ground_state": {"method": "r²SCAN", "program": "dft", "energy_above_hull_meV_per_atom": 20, "magnetic_order": "none"}, "notes_on_the_results": {"notes": ["The plasma frequency is 3.96 eV along c, 3.79 along a and 2.98 along b, with a root mean square of 3.60. On their own k-mesh, these sums have 0.69 states per eV and atom at the Fermi level.", "The resistivity times λ is 14.6 × 10⁻¹⁶ Ω m² along a, 14.9 along c and 24.2 along b, with a harmonic mean of 17.0."]}, "run_times": {"this_property": ["r²SCAN single point with band energies (6 atoms, 320 k-points, bands at 105 k-points): 21 s on 4 vCPUs (AMD EPYC).", "r²SCAN single point with band energies, 6 runs (6 atoms, 320 k-points): from 9 s (bands at 258 k-points) to 35 s (bands at 1,716 k-points) on 16 vCPUs (AMD EPYC), summing to 1.8 min.", "BoltzTraP2, band interpolation and Boltzmann transport, 4 runs (6 atoms, 7 bands): from 5 s (105 irreducible k-points) to 27 s (1,716 irreducible k-points) on 4 vCPUs (Intel Xeon), summing to 44 s.", "Together these used 33 vCPU-minutes."]}}